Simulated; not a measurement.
{"formula": "Ba4Zr3O10", "space_group": "I4/mmm", "property": "orbital make-up of the electronic states", "method": {"name": "r²SCAN, with Löwdin's projections of the states", "program": "our DFT code", "known_error": "In our tests on 61 crystals, our DFT code and VASP agreed within 0.05 eV on a centre and 1 point on a share nine times in ten, but another choice of orbitals often changes a share by 10 to 60% of itself, and typically moves a centre by 0.1 eV, or by 0.3 for an early metal's d and 0.7 for a metal's p."}, "notes": ["Our DFT code projects the states on free atoms' orbitals, made orthogonal by Löwdin's method, and our own script averages over energy, so counts and shares are approximate.", "A shell's centre is the mean energy of the middle 80% of its filled states, over all its element's atoms, and its marks are the means around their 10% and 90% points. Its count includes its share of the bonds, so a formally empty shell has one too.", "What a shell has below the lowest energy that is counted, as in the 2s bands of N, O and F, is left out, so its count can be short.", "Energies are from the valence-band top, and states are counted down to −12 eV, or −17 for Ba 5p. A shell may have gaps between its marks, so its centre is a mean and needn't be a level. Weight in a distant band can pull a mark far out, and the centre too.", "The shares of the highest filled and the lowest empty state are means over any states that are degenerate with them. Those within 0.3 eV can differ, since a flatter band nearby can outweigh that state.", "The rest of the states lies in shells that aren't named, such as most elements' outer s, or in no orbital, as between the atoms. Most metals' empty p shells aren't projected on, so their neighbours' counts and shares take in part of that weight.", "The empty d shell of Ba is projected on for the shares, and not for the counts.", "The d shell of Ba is wide enough to take in part of the neighbours' states, so its weight in the filled states can be too high.", "These states are calculated without spin–orbit coupling, which would split Ba 5p.", "The remaining notes are on the crystal's structure and ground state.", "The gap in r²SCAN is typically 20 to 30% too narrow, by our tests."], "values": {"filled_shells": {"Ba 5p": {"electrons_per_atom": 5.9, "centre_eV": -10.63, "lower_mark_eV": -10.9, "upper_mark_eV": -9.9}, "Zr 4d": {"electrons_per_atom": 1.9, "centre_eV": -2.61, "lower_mark_eV": -4.3, "upper_mark_eV": -1.5}, "O 2p": {"electrons_per_atom": 5.1, "centre_eV": -1.52, "lower_mark_eV": -3.1, "upper_mark_eV": -0.4}}, "shares_within_0.3_eV_of_the_valence_band_top_percent": {"O 2p": 95, "Ba 5d": 2, "the rest": 3}, "shares_within_0.3_eV_of_the_conduction_band_bottom_percent": {"Zr 4d": 83, "Ba 5d": 14, "O 2p": 2, "the rest": 1}, "shares_of_the_highest_filled_state_percent": {"O 2p": 98, "the rest": 1}, "shares_of_the_lowest_empty_state_percent": {"Zr 4d": 87, "Ba 5d": 13, "the rest": 1}}, "structure": {"cell": {"a": 4.204, "c": 30.258}, "sites": [["Ba", "4e", 0, 0, 0.2963], ["Ba", "4e", 0, 0, 0.4311], ["Zr", "2a", 0, 0, 0], ["Zr", "4e", 0, 0, 0.1399], ["O", "4c", 0, 0.5, 0], ["O", "4e", 0, 0, 0.0695], ["O", "4e", 0, 0, 0.2089], ["O", "8g", 0, 0.5, 0.139]], "relaxed_in": "r²SCAN", "starting_structure": "a calculated one from the Alexandria database"}, "ground_state": {"method": "r²SCAN", "program": "our DFT code", "energy_above_hull_meV_per_atom": 0, "magnetic_order": "none"}, "notes_on_the_results": {"notes": ["The highest energy at which Ba 5p holds most of the states is −10.26 eV, and the next band begins 6.40 eV above that."]}, "run_times": {"this_property": ["Our DFT code, r²SCAN single point with density of states, 2 runs (17 atoms, 6×6×6 k-mesh, 13×13×13 k-mesh for the density of states): 18 to 21 s each on 16 vCPUs (AMD EPYC).", "Of these, the runs added for the analysis of the shells used 4.8 vCPU-minutes.", "Of these, the runs added for the analysis of the band edges used 5.6 vCPU-minutes."]}}